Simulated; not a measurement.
{"formula": "NaMn2Cl6", "space_group": "C2/m", "property": "refractive index and optical absorption", "method": {"name": "r²SCAN+U by independent particles, moved to HSE06's gap, without excitons, local fields, phonons or spin–orbit coupling", "program": "dft", "known_error": "We have no test on magnets, and in our tests on 54 other crystals with direct gaps over 1.2 eV, it missed the refractive index measured below the gap by 3% on average."}, "notes": ["HSE06 can hold up moments and open a false gap in a compound that is really a metal, as many with one d electron or a mixed valence are.", "The onsets share the error of HSE06's gap. We have no test on such magnets, and in our tests on 44 magnetic insulators of 3d metals HSE06 missed the measured gap by 0.7 eV on average.", "Coordinates of k are in the reciprocal axes of the conventional cell.", "The remaining notes are on the crystal's structure and ground state.", "In our tests on five chlorides and bromides, the gap in r²SCAN with a U was up to 1.5 eV too narrow.", "r²SCAN+U can choose the wrong magnetic order, or give one to a crystal that really has none."], "caution": "Some of these results are doubtful; see the notes after them.", "values": {"refractive_index_at_long_wavelengths": 2.69, "electronic_permittivity": 7.22, "refractive_index_at_589_nm": 2.04, "refractive_index_at_589_nm_by_polarisation": {"at 39° from c": 1.74, "at 42° from a": 2.08, "along b": 2.31}, "birefringence_at_long_wavelengths": 1.789, "birefringence_at_589_nm": 0.572, "abbe_number": null, "onset_of_direct_absorption_at_1_per_μm_eV": 0.63, "onset_above_band_gap_eV": 0.17, "onset_of_direct_absorption_at_10_per_μm_eV": 0.65, "direct_absorption_at_589_nm_per_μm": 12, "efficiency_of_an_ideal_solar_cell_0.5_μm_thick_by_direct_absorption_percent": 9.5}, "structure": {"cell": {"a": 6.557, "b": 10.718, "c": 6.13, "beta": 92.51}, "sites": [["Na", "2a", 0, 0, 0], ["Mn", "4h", 0, 0.3273, 0.5], ["Cl", "4i", 0.3654, 0, 0.2759], ["Cl", "8j", 0.1773, 0.1803, 0.7301]], "relaxed_in": "r²SCAN+U (U = 1.7 eV on Mn)", "starting_structure": "a calculated one from the Alexandria database"}, "ground_state": {"method": "r²SCAN+U", "program": "dft", "energy_above_hull_meV_per_atom": 5, "magnetic_order": "ferromagnetic"}, "notes_on_the_results": {"notes": ["Every transition is moved up by 0.40 eV, which makes the least direct gap 0.63 eV, as in HSE06. The band gap in HSE06 is 0.46 eV, and without phonons nothing is absorbed between the two.", "The transition across r²SCAN+U's least direct gap, at the zone-boundary point k = (0.5, 0.5, 0), is weak: its Kane energy 2|p|²/m is 0.07 eV, as a mean over polarisations. The first transition at that point whose mean Kane energy is 1 eV or more lies 1.75 eV higher. But absorption is strong just above that gap, so the transition across the least direct gap doesn't describe the edge.", "Some polarisation reaches 1 per μm at 0.63 eV, and each has done so by 0.85 eV. But they don't all reach it at once until 1.08 eV.", "Up to 8 eV, the mean ε₂, smoothed by 0.1 eV, has peaks of 12 at 0.7 eV, 1.8 at 2.1 eV, 3.2 at 2.7 eV and 1.8 at 6.9 eV.", "Light of 589 nm lies above the direct gap, so the index there is the real part of a complex one, which we haven't tested and which can change fast with the wavelength. The mean index rises by 0.0960 from 656 to 486 nm, for an Abbe number of 10.7, which doesn't count, since the crystal absorbs at or near those wavelengths.", "Sunlight (AM1.5G) offers 66.8 mA/cm² above the band gap of 0.46 eV, of which a film 500 nm thick on a mirror, with no reflection at its front, absorbs 51.9 by direct transitions. With only the radiative loss of a perfect absorber with that gap, a film's efficiency would be 9.5%. That is as uncertain as the absorption near the edge.", "The shift exceeds the gap that it corrects, so the strength of the absorption near the edge is uncertain. Where that absorption is strong, the index is uncertain too, even at long wavelengths. In a magnet one shift for all transitions is crude, and those within an ion's own shell, which colour many such crystals, are missing.", "The remaining notes are on the crystal's structure and ground state.", "The crystal's relaxation began in space group P-31m with 9 atoms in the primitive cell, and didn't keep that symmetry."]}, "run_times": {"this_property": ["HSE06 single point with band energies, 3 runs (9 atoms, 36 k-points, bands at 7 k-points, spin-polarised): 13 to 40 s each on 16 vCPUs, summing to 76 s.", "PBEsol+U single point, 2 runs (9 atoms, 12 k-points, spin-polarised): 4 to 5 s each on 4 vCPUs (AMD EPYC).", "PBEsol+U search for the lowest filling of the orbitals (9 atoms, 12 k-points, spin-polarised, light settings): 4 s on 4 vCPUs (AMD EPYC).", "r²SCAN+U single point with independent-particle optics (9 atoms, 180 k-points, 96 bands, k·p interpolation between the k-points, spin-polarised): 27 s on 16 vCPUs (AMD EPYC).", "r²SCAN+U single point with independent-particle optics (9 atoms, 180 k-points, 1 k-point for the optics, 22 empty bands, spin-polarised): 26 s on 16 vCPUs (Intel Xeon).", "Together these used 35 vCPU-minutes."]}}